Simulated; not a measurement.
{"material": "amorphous Zr₃₆Hf₂₆Nb₂₃Sr₁₅ oxide", "nominal_atomic_percent": {"Hf": 8.77, "Nb": 7.76, "O": 66.27, "Sr": 5.06, "Zr": 12.14}, "how_its_cells_were_made": "The learned potential PET-MAD-S 1.6 cooled 6 melts of about 101 atoms (starting temperature 3900 to 4400 K) at 85 to 96 K/ps, with its pressure corrected to DFT's, to 45% of their starting temperature, and then to 300 K in a few ps. VASP, in r²SCAN+rVV10 without spin, then relaxed each glass's atoms and volume at 0 K. Springs kept the hot anions from pairing. So fast a quench leaves more disorder than a real glass has, and the composition may really crystallise or unmix.", "cells": 6, "density": {"method": "The volume that VASP's r²SCAN+rVV10 gave after the learned potential's quench.", "known_error": "It was 4% from the measured density (root mean square) in 45 oxide glasses and dense films.", "g_per_cm3": 6.09}, "thermal_conductivity": {"method": "Calculated by the harmonic theory of Allen and Feldman, in r²SCAN+rVV10 without spin, by our plane-wave PAW DFT code. That relaxed each cell's atoms again at its volume, to 0.003 eV/Å, and found its force constants by perturbation theory, at 500 eV and Γ. They were interpolated to 4×4×4 wavevectors, with the long-ranged forces of the Born charges. A mode's diffusivity sums its couplings to the others by the heat flux, and we gave that sum's delta function a Gaussian's standard deviation of 1 to 1.1 meV, which is four spacings of the lower half of the modes. The modes have Bose–Einstein statistics, and the structure is frozen at every temperature. Anharmonicity, the long free paths of sound waves, any electrons' heat and a film's interfaces are left out.", "known_error": "It usually reads low, and it failed its check on films. For about 55 bulk oxide glasses at room temperature, it gave a median 0.8 of the measured value, and 0.65 to 1.1 for eight in ten. About a quarter of those were measured as diffusivities, which we multiplied by our own heat capacities. For 19 oxide and nitride films the median was 0.8 too, but that range was 0.5 to 1.6, and it predicted the changes between one laboratory's films no better than assuming none. In–Zn and In–Ga–Zn oxides read 0.45 to 0.75, and no oxide of Hf or Zr could be checked. Other temperatures are nearly unchecked, and the cold values can be much lower still, as Si₃N₄'s was at 100 K.", "numerical_tests": "In tests on three to fourteen oxide cells each, other k-points, a higher cutoff or HSE06 moved the value at 300 K by under 2%. Twice the atoms moved Al₂O₃'s by 2%, and SiO₂'s by −1 ± 8%. VASP's force constants, with our own sum, agreed within 3% in two cells.", "at_300_k_w_per_m_k": 0.81, "its_standard_error_over_the_cells": 0.01, "by_cell_at_300_k_w_per_m_k": {"1": 0.846, "2": 0.806, "3": 0.752, "4": 0.836, "5": 0.823, "6": 0.796}, "thermal_diffusivity_at_300_k_mm2_per_s": 0.342, "by_temperature_w_per_m_k": {"100 K": 0.41, "150 K": 0.563, "200 K": 0.674, "250 K": 0.753, "300 K": 0.81, "400 K": 0.881, "500 K": 0.92, "600 K": 0.944}}, "minimum_thermal_conductivity": {"method": "Cahill and Pohl's formula, for comparison, with the speeds of sound from Voigt's averages of VASP's r²SCAN+rVV10 elastic constants. For those a learned potential proposed how the ions follow a strain.", "known_error": "For about 75 oxides and nitrides, the value at 300 K was a median 1.0 times the measured one, and 0.7 to 1.6 for eight in ten. Such cells' Young's moduli average about a fifth under the measured ones, so the speeds are probably a tenth low.", "longitudinal_and_transverse_speeds_km_per_s": [5.03, 2.63], "at_300_k_w_per_m_k": 0.91, "at_high_temperature_w_per_m_k": 1.0}, "thermodynamics": {"method": "Our harmonic sums over the same r²SCAN+rVV10 modes of our DFT code, at constant volume.", "known_error": "They weren't checked against measurements. They leave out anharmonicity, expansion, the glass transition and the configurational entropy.", "heat_capacity_j_per_g_k": {"100 K": 0.163, "150 K": 0.245, "200 K": 0.308, "250 K": 0.354, "300 K": 0.388, "400 K": 0.432, "500 K": 0.456, "600 K": 0.471}, "vibrational_entropy_at_300_k_j_per_k_and_mole_of_atoms": 20.2, "zero_point_energy_mev_per_atom": 67.2}, "vibrations": {"method": "Our sums over the same harmonic r²SCAN+rVV10 modes and Allen–Feldman diffusivities of our DFT code, with the cells pooled. A participation ratio is 1 where all atoms share a mode's energy equally.", "known_error": "They weren't checked against measurements. In four cells of various glasses, VASP's wavenumbers agreed within about 5 cm⁻¹ (root mean square). So small a cell describes the lowest band poorly, and overstates a localised mode's participation ratio.", "columns": ["per cent of the modes", "their mean diffusivity in mm²/s", "per cent of the conductivity at 300 K", "their mean participation ratio at Γ", "per cent of the infrared intensity at Γ, by the Born charges of every cell"], "by_wavenumber_per_cm": {"0 to 50": [1.7, 0.883, 5.6, 0.16, 0.1], "50 to 100": [7.6, 0.508, 14.7, 0.24, 0.7], "100 to 150": [9.8, 0.413, 15.1, 0.28, 1.8], "150 to 200": [9.3, 0.373, 12.5, 0.38, 4.0], "200 to 250": [9.0, 0.318, 10.0, 0.41, 6.0], "250 to 300": [8.3, 0.286, 7.9, 0.39, 8.0], "300 to 350": [6.9, 0.277, 6.0, 0.37, 10.9], "350 to 400": [7.1, 0.284, 6.0, 0.36, 12.3], "400 to 450": [7.0, 0.273, 5.3, 0.33, 13.3], "450 to 500": [6.5, 0.266, 4.4, 0.31, 9.3], "500 to 550": [5.8, 0.26, 3.5, 0.28, 10.7], "550 to 600": [5.5, 0.245, 2.8, 0.27, 7.4], "600 to 650": [4.1, 0.265, 2.1, 0.24, 5.4], "650 to 700": [2.9, 0.299, 1.5, 0.26, 3.3], "700 to 750": [3.0, 0.303, 1.4, 0.25, 2.6], "750 to 800": [2.7, 0.238, 0.9, 0.17, 1.9], "800 to 850": [1.8, 0.161, 0.3, 0.12, 1.2], "850 to 900": [0.8, 0.074, 0.1, 0.04, 0.8], "900 to 950": [0.3, 0.02, 0.0, 0.02, 0.3]}}, "dielectric_response": {"method": "Perturbation theory in r²SCAN+rVV10 by our DFT code, on a shifted 2×2×2 mesh, with the ions' part from the harmonic modes at Γ. One soft mode can dominate that part in a cell, so these are medians over every cell.", "known_error": "These weren't themselves checked against measurements. In 356 oxide cells both constants were a median 2% above those of a method in VASP, whose static constant erred by about 25% against measured oxides. That one was 1.6 to 1.8 times too high for five of nine films with much La or Zr, and only 0.4 to 0.6 of the four highest measured constants, those of Nb₂O₅, SrTa₂O₆, LaLuO₃ and a bismuth borate.", "electronic_dielectric_constant": 4.34, "static_dielectric_constant": 19.4, "mean_born_charges_e": {"Hf": 4.95, "Nb": 5.65, "O": -2.45, "Sr": 2.72, "Zr": 5.09}}, "run_times": ["r²SCAN+rVV10 relaxation, perturbation theory with a field and Allen–Feldman sums in our DFT code, 6 runs (98 to 104 atoms): 630 to 797 s each on 16 vCPUs (AMD EPYC)."]}